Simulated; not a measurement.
{"material": "LaGe on c-BN(110)", "family": "contacts to nitride semiconductors", "design": {"semiconductor": "c-BN", "face": "(110)", "contact": "LaGe"}, "name": "LaGe on c-BN(110)", "semiconductor": "c-BN", "semiconductor_face": "(110)", "contact": "LaGe", "contact_structure": "relaxed from COD 7222537", "contact_space_group": "Cmcm", "spin": "none, so any magnetic order is left out", "terminating_element": null, "segregated_element": null, "method": "Periodic cells of alternating semiconductor and contact, each with two interfaces and its own orientation of the contact, which takes the strain. The learned potential PET-MAD chose each cell's endings and arrangement. Our DFT code then relaxed all but the semiconductor's middle in r²SCAN (PAW, 480 eV). A barrier joins r²SCAN's Fermi level to the bulk's HSE06 band edges through the electrostatic potential in that middle, with spin–orbit coupling in the valence edge. It and the interface energy are means of the cell's two interfaces. The interface energy is against the bulk semiconductor and the strained contact, whose strain energy is the learned potential's, at the chemical potentials given, which are in the middle of any range that is left free, and against the pure element for any added atoms. That with no reservoir has each cell at the potentials that favour it least, of those that the two crystals allow. A relaxation has settled once its forces are under 0.12 eV/Å and the next step promises under 0.03 eV, or once they are under 0.35 eV/Å and two steps have gained under 0.03 eV.", "check_against_measurements": {"summary": "This method failed its comparison with measurements on such contacts. Against published electron barriers of 13 contacts on GaN and AlN, it was 1.16 eV off (root mean square), though studies of n-type and p-type layers differ by more than that among themselves. Within one study, the difference between two contacts was 1.00 eV off, which is worse than the 0.42 eV of predicting none. AlGaN₂, BN, most compounds and interface energies are unchecked. That comparison came before the search was made to favour stoichiometric faces, and a rerun of most of its cases was still worse than predicting none. The calculated gaps of GaN and AlN are 3.15 and 5.61 eV, against a measured 3.43 (Liu et al., MRS Proceedings) and 6.02 (Physical Review B 82, 075208, 2010). So these values are this method's, and aren't known to be a real contact's.", "properties": {}}, "notes": ["with one cell, the barrier is that of the arrangement found, and another search could give a different one", "every interface is clean and at 0 K; the search lets the outer 3 to 4 Å of each crystal mix, which for a reactive metal can take up most or all of the contact, as that may be only 11 Å thick", "the search is short and can miss the lowest arrangement, and the barriers have no image lowering or band bending", "the k-mesh is shifted to leave out the zone's centre, so states at a band's very edge aren't sampled; a negative barrier means that the Fermi level lies in the band, and its size is rough", "VASP supplied the band edges' small steps from the k-mesh to the true extrema, and the spin–orbit shift", "in choosing the cells, any more or less N than a stoichiometric face has was priced at whichever end of the semiconductor's range of chemical potentials favours it least"], "electron_barrier_eV": 2.47, "hole_barrier_eV": 3.31, "hse06_band_gap_eV": 5.78, "interface_energy_J_per_m2": 3.05, "interface_energy_with_no_reservoir_J_per_m2": 3.32, "values_are": "means over the cells", "cells_without_a_result": 0, "barrier_standard_error_eV": 0.27, "barrier_standard_error_is": "from the 0.27 eV by which such a contact's cells usually scatter", "chemical_potentials_against_the_elements_eV": {"B": -1.32, "N": -1.32, "La": -0.95, "Ge": -0.95}, "cells": [{"contact_face": "(110)", "contact_strains_percent": [6.7, 4.9], "area_angstrom2": 55.4, "formula": "B96Ge12La14N96", "electron_barrier_eV": 2.47, "hole_barrier_eV": 3.31, "interface_energy_J_per_m2": 3.05, "k_mesh": [4, 4, 1], "largest_force_eV_per_angstrom": 0.302, "relaxation_settled": true, "thickest_mixed_layer_angstrom": 0.0, "contact_atoms": 26, "contact_atoms_over_3.6_angstrom_from_the_semiconductors": 20, "structure_from_the_learned_potential": {"lattice_angstrom": [[0.0, 7.227, 0.0], [-7.665, 0.0, 0.0], [0.228, 1.847, 35.308]], "species": ["Ge", "Ge", "Ge", "Ge", "La", "La", "La", "N", "N", "N", "N", "N", "N", "B", "B", "B", "B", "B", "B", "N", "N", "N", "N", "B", "N", "N", "B", "B", "B", "B", "B", "N", "N", "N", "N", "N", "N", "B", "B", "B", "B", "B", "B", "N", "B", "N", "N", "N", "B", "B", "B", "B", "N", "B", "N", "N", "N", "N", "N", "N", "B", "N", "B", "B", "B", "B", "B", "N", "N", "N", "N", "N", "N", "B", "B", "B", "B", "B", "B", "N", "N", "N", "N", "N", "N", "B", "B", "B", "B", "B", "B", "N", "N", "N", "N", "N", "N", "B", "B", "B", "B", "B", "B", "N", "N", "N", "N", "N", "N", "B", "B", "B", "B", "B", "B", "N", "N", "N", "N", "N", "N", "B", "B", "B", "B", "B", "B", "N", "N", "N", "N", "N", "N", "B", "B", "B", "B", "B", "B", "B", "B", "B", "N", "B", "N", "B", "N", "N", "N", "B", "N", "B", "B", "B", "N", "B", "N", "N", "B", "B", "N", "N", "N", "B", "B", "B", "B", "B", "B", "N", "N", "N", "N", "N", "N", "B", "B", "B", "B", "N", "B", "N", "B", "N", "N", "N", "N", "B", "B", "B", "B", "B", "B", "N", "N", "N", "N", "N", "N", "La", "La", "La", "Ge", "Ge", "Ge", "Ge", "La", "La", "La", "La", "Ge", "Ge", "Ge", "Ge", "La", "La", "La", "La"], "cartesian_positions_angstrom": [[-2.556, 2.008, -14.024], [-2.584, 4.721, -14.001], [-6.715, 5.584, -13.106], [-6.657, 1.056, -12.98], [-4.65, 3.319, -12.173], [-1.552, 6.944, -11.858], [-0.786, 3.283, -11.817], [-2.552, 2.629, -9.651], [-5.095, 2.612, -9.632], [-5.108, 6.223, -9.61], [-0.02, 6.216, -9.611], [-2.547, 6.215, -9.592], [-7.653, 2.637, -9.554], [-1.265, 1.852, -9.456], [-6.381, 1.953, -9.357], [-6.386, 5.568, -9.367], [-3.815, 1.947, -9.357], [-3.845, 5.568, -9.338], [-1.269, 5.508, -9.335], [-6.387, 0.851, -8.353], [-3.826, 0.855, -8.345], [-6.389, 4.467, -8.341], [-3.827, 4.462, -8.335], [-5.109, 7.199, -8.324], [-1.274, 0.844, -8.33], [-1.281, 4.44, -8.312], [-5.108, 3.595, -8.304], [-2.551, 3.577, -8.306], [-0.006, 7.198, -8.308], [-2.545, -0.019, -8.289], [-0.001, 3.574, -8.286], [-5.107, 6.308, -7.028], [-2.554, 2.68, -7.034], [-5.108, 2.687, -7.037], [-2.551, 6.3, -7.025], [0.003, 6.299, -7.028], [0.003, 2.684, -7.018], [-1.274, 1.784, -6.998], [-6.386, 1.79, -6.987], [-3.831, 1.792, -6.99], [-6.382, 5.407, -6.992], [-3.831, 5.41, -6.983], [-1.274, 5.399, -6.977], [-6.387, 0.887, -5.75], [-5.109, -0.009, -5.731], [-3.832, 0.888, -5.755], [-6.388, 4.502, -5.751], [-3.831, 4.502, -5.75], [-2.555, -0.014, -5.724], [0.001, -0.014, -5.727], [-5.109, 3.602, -5.733], [-7.662, 3.597, -5.723], [-1.279, 0.886, -5.748], [-2.552, 3.602, -5.732], [-1.275, 4.495, -5.746], [-7.661, 6.315, -4.467], [-2.554, 6.317, -4.466], [-5.112, 2.704, -4.473], [-5.106, 6.326, -4.471], [-0.0, 2.708, -4.466], [-6.392, 1.804, -4.454], [-2.555, 2.709, -4.474], [-3.833, 5.419, -4.454], [-6.379, 5.419, -4.456], [-1.277, 1.806, -4.456], [-3.829, 1.805, -4.46], [-1.276, 5.414, -4.456], [-1.278, 4.517, -3.194], [-1.278, 0.903, -3.194], [-6.387, 4.517, -3.194], [-6.387, 0.903, -3.194], [-3.832, 4.517, -3.194], [-3.832, 0.903, -3.194], [0.0, 0.0, -3.194], [0.0, 3.613, -3.194], [-5.11, 0.0, -3.194], [-5.11, 3.613, -3.194], [-2.555, 0.0, -3.194], [-2.555, 3.613, -3.194], [0.0, 6.323, -1.916], [0.0, 2.71, -1.916], [-5.11, 6.323, -1.916], [-5.11, 2.71, -1.916], [-2.555, 6.323, -1.916], [-2.555, 2.71, -1.916], [-6.387, 1.807, -1.916], [-6.387, 5.42, -1.916], [-3.832, 1.807, -1.916], [-3.832, 5.42, -1.916], [-1.278, 1.807, -1.916], [-1.278, 5.42, -1.916], [-6.387, 0.903, -0.639], [-6.387, 4.517, -0.639], [-3.832, 0.903, -0.639], [-3.832, 4.517, -0.639], [-1.278, 0.903, -0.639], [-1.278, 4.517, -0.639], [-5.11, 3.613, -0.639], [-5.11, 7.227, -0.639], [-2.555, 3.613, -0.639], [-2.555, 7.227, -0.639], [0.0, 3.613, -0.639], [0.0, 7.227, -0.639], [-5.11, 2.71, 0.639], [-5.11, 6.323, 0.639], [-2.555, 2.71, 0.639], [-2.555, 6.323, 0.639], [-7.665, 2.71, 0.639], [-7.665, 6.323, 0.639], [-3.832, 5.42, 0.639], [-3.832, 1.807, 0.639], [-1.278, 5.42, 0.639], [-1.278, 1.807, 0.639], [-6.387, 5.42, 0.639], [-6.387, 1.807, 0.639], [-3.832, 4.517, 1.916], [-3.832, 0.903, 1.916], [-1.278, 4.517, 1.916], [-1.278, 0.903, 1.916], [-6.387, 4.517, 1.916], [-6.387, 0.903, 1.916], [-2.555, 0.0, 1.916], [-2.555, 3.613, 1.916], [0.0, 0.0, 1.916], [0.0, 3.613, 1.916], [-5.11, 0.0, 1.916], [-5.11, 3.613, 1.916], [-2.555, 6.323, 3.194], [-2.555, 2.71, 3.194], [0.0, 6.323, 3.194], [0.0, 2.71, 3.194], [-5.11, 6.323, 3.194], [-5.11, 2.71, 3.194], [-1.278, 1.807, 3.194], [-1.278, 5.42, 3.194], [-6.387, 1.807, 3.194], [-6.387, 5.42, 3.194], [-3.832, 1.807, 3.194], [-3.832, 5.42, 3.194], [-5.103, 3.613, 4.449], [-0.003, 0.008, 4.448], [-7.665, 3.614, 4.455], [-6.384, 0.899, 4.467], [-2.557, -0.003, 4.458], [-1.285, 0.906, 4.474], [-5.106, -0.005, 4.456], [-3.827, 4.515, 4.468], [-1.279, 4.517, 4.473], [-6.384, 4.511, 4.469], [-2.552, 3.61, 4.455], [-3.833, 0.903, 4.474], [-3.834, 5.417, 5.721], [-6.39, 1.804, 5.717], [-1.274, 1.81, 5.725], [-5.112, 2.702, 5.743], [-6.391, 5.415, 5.723], [-0.002, 6.317, 5.74], [-7.665, 2.706, 5.752], [-1.277, 5.421, 5.729], [-3.833, 1.805, 5.73], [-2.557, 6.314, 5.757], [-5.114, 6.309, 5.747], [-2.554, 2.701, 5.754], [-5.112, 3.614, 6.971], [-2.549, 3.616, 6.98], [0.003, -0.001, 6.972], [-2.55, 0.002, 6.986], [-0.003, 3.613, 6.989], [-5.108, -0.014, 6.994], [-3.828, 4.505, 7.02], [-6.385, 0.889, 7.009], [-6.395, 4.505, 7.021], [-1.273, 0.897, 7.025], [-1.276, 4.513, 7.026], [-3.83, 0.884, 7.032], [-6.383, 1.787, 8.272], [-3.839, 5.416, 8.282], [-6.378, 5.413, 8.296], [-1.273, 1.806, 8.292], [-5.105, 2.658, 8.305], [-3.836, 1.791, 8.299], [-5.108, 6.282, 8.325], [-1.275, 5.414, 8.317], [-2.555, 2.669, 8.324], [0.004, 2.679, 8.333], [-2.56, 6.29, 8.34], [0.002, 6.29, 8.34], [-5.109, 3.728, 9.325], [-2.538, 3.78, 9.321], [0.006, 3.788, 9.35], [0.008, 0.162, 9.346], [-2.561, 0.162, 9.344], [-5.106, 0.055, 9.467], [-6.387, 0.849, 9.537], [-3.831, 4.428, 9.585], [-6.361, 4.43, 9.604], [-1.276, 4.436, 9.595], [-1.279, 0.824, 9.615], [-3.822, 0.846, 9.637], [-5.603, 1.505, 11.799], [-4.833, 5.175, 11.848], [-1.742, 1.544, 12.163], [-7.407, 6.505, 12.966], [-7.348, 3.811, 13.095], [-3.811, 2.95, 13.982], [-3.838, 0.237, 14.011], [-1.776, 5.204, 14.775], [-6.841, 1.6, 15.362], [-5.709, 5.212, 15.628], [-3.077, 1.609, 16.629], [-0.513, 3.688, 17.312], [-0.514, 6.734, 17.305], [-5.638, 0.077, 17.987], [-5.641, 3.126, 17.995], [-3.086, 5.222, 18.664], [-0.45, 1.597, 19.662], [-6.975, 5.215, 19.933], [-4.382, 1.598, 20.53]]}, "structure_relaxed_in_r2scan": {"lattice_angstrom": [[0.0, 7.227, 0.0], [-7.665, 0.0, 0.0], [0.005, 1.851, 35.506]], "species": ["Ge", "Ge", "Ge", "Ge", "La", "La", "La", "N", "N", "N", "N", "N", "N", "B", "B", "B", "B", "B", "B", "N", "N", "N", "N", "B", "N", "N", "B", "B", "B", "B", "B", "N", "N", "N", "N", "N", "N", "B", "B", "B", "B", "B", "B", "N", "B", "N", "N", "N", "B", "B", "B", "B", "N", "B", "N", "N", "N", "N", "N", "N", "B", "N", "B", "B", "B", "B", "B", "N", "N", "N", "N", "N", "N", "B", "B", "B", "B", "B", "B", "N", "N", "N", "N", "N", "N", "B", "B", "B", "B", "B", "B", "N", "N", "N", "N", "N", "N", "B", "B", "B", "B", "B", "B", "N", "N", "N", "N", "N", "N", "B", "B", "B", "B", "B", "B", "N", "N", "N", "N", "N", "N", "B", "B", "B", "B", "B", "B", "N", "N", "N", "N", "N", "N", "B", "B", "B", "B", "B", "B", "B", "B", "B", "N", "B", "N", "B", "N", "N", "N", "B", "N", "B", "B", "B", "N", "B", "N", "N", "B", "B", "N", "N", "N", "B", "B", "B", "B", "B", "B", "N", "N", "N", "N", "N", "N", "B", "B", "B", "B", "N", "B", "N", "B", "N", "N", "N", "N", "B", "B", "B", "B", "B", "B", "N", "N", "N", "N", "N", "N", "La", "La", "La", "Ge", "Ge", "Ge", "Ge", "La", "La", "La", "La", "Ge", "Ge", "Ge", "Ge", "La", "La", "La", "La"], "cartesian_positions_angstrom": [[-2.421, 1.954, -14.078], [-2.57, 4.554, -14.12], [-6.679, 5.551, -13.139], [-6.467, 0.934, -13.025], [-4.644, 3.194, -12.228], [-1.411, 6.975, -11.702], [-0.876, 3.344, -11.73], [-2.561, 2.655, -9.611], [-5.094, 2.654, -9.61], [-5.098, 6.28, -9.573], [0.004, 6.28, -9.572], [-2.557, 6.278, -9.543], [-7.637, 2.666, -9.524], [-1.262, 1.803, -9.586], [-6.381, 1.977, -9.365], [-6.383, 5.626, -9.382], [-3.811, 1.99, -9.338], [-3.832, 5.625, -9.333], [-1.266, 5.422, -9.544], [-6.38, 0.893, -8.323], [-3.82, 0.899, -8.313], [-6.376, 4.517, -8.335], [-3.819, 4.503, -8.323], [-5.102, 7.246, -8.342], [-1.264, 0.877, -8.312], [-1.275, 4.481, -8.309], [-5.102, 3.64, -8.331], [-2.535, 3.602, -8.346], [-0.009, 7.216, -8.344], [-2.527, -0.0, -8.326], [0.001, 3.613, -8.322], [-5.102, 6.333, -7.014], [-2.548, 2.707, -7.023], [-5.105, 2.721, -7.024], [-2.546, 6.317, -7.015], [0.006, 6.322, -7.017], [0.01, 2.706, -7.013], [-1.268, 1.795, -7.037], [-6.383, 1.814, -7.002], [-3.823, 1.818, -7.0], [-6.383, 5.433, -7.011], [-3.823, 5.433, -6.998], [-1.269, 5.409, -7.03], [-6.378, 0.898, -5.743], [-5.099, 0.001, -5.742], [-3.822, 0.904, -5.742], [-6.384, 4.52, -5.747], [-3.828, 4.514, -5.745], [-2.544, -0.007, -5.748], [0.001, -0.001, -5.75], [-5.109, 3.619, -5.746], [-7.661, 3.606, -5.745], [-1.275, 0.901, -5.744], [-2.541, 3.615, -5.749], [-1.266, 4.516, -5.744], [-7.665, 6.322, -4.47], [-2.553, 6.323, -4.466], [-5.111, 2.712, -4.471], [-5.107, 6.322, -4.467], [0.002, 2.709, -4.463], [-6.387, 1.809, -4.468], [-2.551, 2.709, -4.47], [-3.829, 5.421, -4.467], [-6.386, 5.421, -4.468], [-1.274, 1.805, -4.471], [-3.831, 1.812, -4.467], [-1.278, 5.418, -4.47], [-1.278, 4.517, -3.194], [-1.278, 0.903, -3.194], [-6.387, 4.517, -3.194], [-6.387, 0.903, -3.194], [-3.832, 4.517, -3.194], [-3.832, 0.903, -3.194], [0.0, 0.0, -3.194], [0.0, 3.613, -3.194], [-5.11, 0.0, -3.194], [-5.11, 3.613, -3.194], [-2.555, 0.0, -3.194], [-2.555, 3.613, -3.194], [0.0, 6.323, -1.916], [0.0, 2.71, -1.916], [-5.11, 6.323, -1.916], [-5.11, 2.71, -1.916], [-2.555, 6.323, -1.916], [-2.555, 2.71, -1.916], [-6.387, 1.807, -1.916], [-6.387, 5.42, -1.916], [-3.832, 1.807, -1.916], [-3.832, 5.42, -1.916], [-1.278, 1.807, -1.916], [-1.278, 5.42, -1.916], [-6.387, 0.903, -0.639], [-6.387, 4.517, -0.639], [-3.832, 0.903, -0.639], [-3.832, 4.517, -0.639], [-1.278, 0.903, -0.639], [-1.278, 4.517, -0.639], [-5.11, 3.613, -0.639], [-5.11, 7.227, -0.639], [-2.555, 3.613, -0.639], [-2.555, 7.227, -0.639], [0.0, 3.613, -0.639], [0.0, 7.227, -0.639], [-5.11, 2.71, 0.639], [-5.11, 6.323, 0.639], [-2.555, 2.71, 0.639], [-2.555, 6.323, 0.639], [-7.665, 2.71, 0.639], [-7.665, 6.323, 0.639], [-3.832, 5.42, 0.639], [-3.832, 1.807, 0.639], [-1.278, 5.42, 0.639], [-1.278, 1.807, 0.639], [-6.387, 5.42, 0.639], [-6.387, 1.807, 0.639], [-3.832, 4.517, 1.916], [-3.832, 0.903, 1.916], [-1.278, 4.517, 1.916], [-1.278, 0.903, 1.916], [-6.387, 4.517, 1.916], [-6.387, 0.903, 1.916], [-2.555, 0.0, 1.916], [-2.555, 3.613, 1.916], [0.0, 0.0, 1.916], [0.0, 3.613, 1.916], [-5.11, 0.0, 1.916], [-5.11, 3.613, 1.916], [-2.555, 6.323, 3.194], [-2.555, 2.71, 3.194], [0.0, 6.323, 3.194], [0.0, 2.71, 3.194], [-5.11, 6.323, 3.194], [-5.11, 2.71, 3.194], [-1.278, 1.807, 3.194], [-1.278, 5.42, 3.194], [-6.387, 1.807, 3.194], [-6.387, 5.42, 3.194], [-3.832, 1.807, 3.194], [-3.832, 5.42, 3.194], [-5.112, 3.612, 4.47], [0.006, 0.001, 4.468], [-7.668, 3.612, 4.47], [-6.384, 0.901, 4.464], [-2.553, 0.003, 4.467], [-1.272, 0.901, 4.469], [-5.11, -0.004, 4.474], [-3.835, 4.514, 4.464], [-1.281, 4.514, 4.468], [-6.391, 4.514, 4.469], [-2.559, 3.614, 4.466], [-3.834, 0.9, 4.469], [-3.838, 5.415, 5.743], [-6.388, 1.802, 5.743], [-1.282, 1.811, 5.742], [-5.116, 2.708, 5.744], [-6.386, 5.415, 5.751], [-0.004, 6.319, 5.745], [-7.67, 2.709, 5.75], [-1.28, 5.418, 5.743], [-3.844, 1.803, 5.751], [-2.555, 6.322, 5.744], [-5.111, 6.317, 5.749], [-2.562, 2.709, 5.746], [-5.112, 3.603, 7.03], [-2.562, 3.628, 6.999], [-0.002, 0.009, 7.004], [-2.56, 0.016, 6.998], [0.003, 3.629, 7.009], [-5.119, -0.006, 7.035], [-3.837, 4.515, 7.01], [-6.398, 0.904, 7.012], [-6.386, 4.518, 7.022], [-1.278, 0.919, 7.024], [-1.282, 4.527, 7.018], [-3.836, 0.903, 7.03], [-6.384, 1.809, 8.323], [-3.855, 5.42, 8.323], [-6.378, 5.412, 8.349], [-1.279, 1.836, 8.33], [-5.108, 2.677, 8.311], [-3.846, 1.802, 8.348], [-5.119, 6.296, 8.309], [-1.285, 5.444, 8.343], [-2.558, 2.7, 8.326], [-0.008, 2.712, 8.332], [-2.566, 6.325, 8.313], [-0.007, 6.316, 8.326], [-5.119, 3.62, 9.545], [-2.551, 3.821, 9.335], [-0.002, 3.82, 9.381], [-0.006, 0.175, 9.368], [-2.574, 0.187, 9.339], [-5.124, 0.002, 9.578], [-6.414, 0.862, 9.525], [-3.826, 4.474, 9.542], [-6.39, 4.474, 9.573], [-1.286, 4.477, 9.573], [-1.293, 0.854, 9.61], [-3.824, 0.85, 9.61], [-5.496, 1.539, 11.729], [-4.956, 5.173, 11.702], [-1.722, 1.414, 12.227], [-7.561, 6.376, 13.015], [-7.351, 3.765, 13.143], [-3.8, 2.783, 14.106], [-3.937, 0.177, 14.082], [-1.89, 5.077, 14.858], [-6.9, 1.513, 15.421], [-5.748, 5.129, 15.72], [-3.102, 1.466, 16.762], [-0.583, 3.662, 17.422], [-0.618, 6.602, 17.409], [-5.767, 0.052, 18.083], [-5.732, 2.988, 18.092], [-3.248, 5.08, 18.736], [-0.607, 1.517, 19.783], [-7.11, 5.13, 20.079], [-4.464, 1.475, 20.644]]}}], "notes_on_the_results": {"notes": ["the search could add or remove atoms at the chemical potentials given, as if from a reservoir, and the interface energy includes what that gained; had the two crystals been their only source, with pure elements left over, the same cells would give 3.32 J/m², or less if those elements reacted in turn"]}, "run_times": ["structure search with the learned potential PET-MAD (218 atoms): 994 s on 16 vCPUs (AMD EPYC).", "r²SCAN relaxation in our DFT code (218 atoms): 343 s on 16 vCPUs (Intel Xeon).", "r²SCAN single point in our DFT code (218 atoms): 544 s on 16 vCPUs (AMD EPYC)."]}